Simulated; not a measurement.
{"formula": "HfTiSn", "space_group": "P4/nmm", "property": "orbital make-up of the electronic states", "method": {"name": "r²SCAN, with Löwdin's projections of the states", "program": "our DFT code", "known_error": "In our tests on 61 crystals, our DFT code and VASP agreed within 0.05 eV on a centre and 1 point on a share nine times in ten, but another choice of orbitals often changes a share by 10 to 60% of itself, and typically moves a centre by 0.1 eV, or by 0.3 for an early metal's d and 0.7 for a metal's p."}, "notes": ["Our DFT code projects the states on free atoms' orbitals, made orthogonal by Löwdin's method, and our own script averages over energy, so counts and shares are approximate.", "A shell's centre is the mean energy of the middle 80% of its filled states, over all its element's atoms, and its marks are the means around their 10% and 90% points. Its count includes its share of the bonds, so a formally empty shell has one too.", "Energies are from the Fermi level, and states are counted down to −17 eV. A shell may have gaps between its marks, so its centre is a mean and needn't be a level. Weight in a distant band can pull a mark far out, and the centre too.", "Densities of states are of both spins, and are converged to about 5%, except beside narrow peaks and in dips. Those at the Fermi level are averaged over about 0.1 eV, so beside a steep edge they take in its tail.", "The rest of the states lies in shells that aren't named, such as most elements' outer s, or in no orbital, as between the atoms. Most metals' empty p shells aren't projected on, so their neighbours' counts and shares take in part of that weight.", "These states are calculated without spin–orbit coupling, which would split Hf 5d and Sn 5p.", "The remaining notes are on the crystal's structure and ground state.", "r²SCAN can give a metal moments that are too large, or that the real one lacks, and can choose the wrong order."], "caution": "The crystal's structure or ground state is in some doubt; see the notes after the results.", "values": {"filled_shells": {"Hf 5d": {"electrons_per_atom": 3.1, "centre_eV": -1.85, "lower_mark_eV": -5.6, "upper_mark_eV": -0.4}, "Ti 3d": {"electrons_per_atom": 2.9, "centre_eV": -1.45, "lower_mark_eV": -3.6, "upper_mark_eV": -0.4}, "Sn 5s": {"electrons_per_atom": 1.3, "centre_eV": -8.26, "lower_mark_eV": -9.3, "upper_mark_eV": -5.8}, "Sn 5p": {"electrons_per_atom": 3.2, "centre_eV": -2.95, "lower_mark_eV": -4.8, "upper_mark_eV": -1.4}}, "states_at_the_fermi_level_per_eV_per_atom": 0.49, "mean_states_per_eV_per_atom_in_ranges_from_the_fermi_level": {"−1.5 to 0 eV": 0.88, "−0.3 to 0 eV": 0.53, "0 to 0.3 eV": 0.49, "0 to 1.5 eV": 0.72}, "shares_at_the_fermi_level_percent": {"Ti 3d": 45, "Hf 5d": 43, "Sn 5p": 6, "the rest": 5}, "states_at_the_fermi_level_per_eV_per_atom_of_its_element": {"Hf 5d": 0.64, "Ti 3d": 0.67, "Sn 5s": 0.003, "Sn 5p": 0.094}}, "structure": {"origin_choice": 2, "cell": {"a": 4.001, "c": 7.717}, "sites": [["Hf", "2c", 0.25, 0.25, 0.3584], ["Ti", "2a", 0.75, 0.25, 0], ["Sn", "2c", 0.25, 0.25, 0.7365]], "relaxed_in": "r²SCAN", "starting_structure": "a calculated one from the Alexandria database"}, "ground_state": {"method": "r²SCAN", "program": "our DFT code", "energy_above_hull_meV_per_atom": 23, "magnetic_order": "antiferromagnetic"}, "notes_on_the_results": {"notes": ["Within 1.5 eV of the Fermi level the density of states, per eV and atom and averaged over about 0.1 eV, is highest (1.54) at −1.20 eV. It stays above half of that from −1.38 to −0.68 eV. Within 1.5 eV of the Fermi level it is lowest (0.46) at +0.10 eV.", "The remaining notes are on the crystal's structure and ground state.", "A non-collinear magnetic order, of which none was calculated, is likely to be lower.", "In its magnetic order, a distortion shifts atoms by up to 0.02 Å, which is averaged out in the structure that is given."]}, "run_times": {"this_property": ["Our DFT code, r²SCAN single point with density of states (24 atoms, 140 k-points, 648-point k-mesh for the density of states, spin-polarised): 6.3 min on 16 vCPUs (AMD EPYC)."]}}